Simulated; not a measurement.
{"material": "Ti₃Cu₄ on c-BN(110)", "family": "contacts to nitride semiconductors", "design": {"semiconductor": "c-BN", "face": "(110)", "contact": "Ti3Cu4"}, "name": "Ti₃Cu₄ on c-BN(110)", "semiconductor": "c-BN", "semiconductor_face": "(110)", "contact": "Ti3Cu4", "contact_structure": "relaxed from COD 1525233", "contact_space_group": "I4/mmm", "spin": "none, so any magnetic order is left out", "terminating_element": null, "segregated_element": null, "method": "Periodic cells of alternating semiconductor and contact, each with two interfaces and its own orientation of the contact, which takes the strain. The learned potential PET-MAD chose each cell's endings and arrangement. Our DFT code then relaxed all but the semiconductor's middle in r²SCAN (PAW, 480 eV). A barrier joins r²SCAN's Fermi level to the bulk's HSE06 band edges through the electrostatic potential in that middle, with spin–orbit coupling in the valence edge. It and the interface energy are means of the cell's two interfaces. The interface energy is against the bulk semiconductor and the strained contact, whose strain energy is the learned potential's, at the chemical potentials given, which are in the middle of any range that is left free, and against the pure element for any added atoms. That with no reservoir has each cell at the potentials that favour it least, of those that the two crystals allow. A relaxation has settled once its forces are under 0.12 eV/Å and the next step promises under 0.03 eV, or once they are under 0.35 eV/Å and two steps have gained under 0.03 eV.", "check_against_measurements": {"summary": "This method failed its comparison with measurements on such contacts. Against published electron barriers of 13 contacts on GaN and AlN, it was 1.16 eV off (root mean square), though studies of n-type and p-type layers differ by more than that among themselves. Within one study, the difference between two contacts was 1.00 eV off, which is worse than the 0.42 eV of predicting none. AlGaN₂, BN, most compounds and interface energies are unchecked. That comparison came before the search was made to favour stoichiometric faces, and a rerun of most of its cases was still worse than predicting none. The calculated gaps of GaN and AlN are 3.15 and 5.61 eV, against a measured 3.43 (Liu et al., MRS Proceedings) and 6.02 (Physical Review B 82, 075208, 2010). So these values are this method's, and aren't known to be a real contact's.", "properties": {}}, "notes": ["every interface is clean and at 0 K; the search lets the outer 3 to 4 Å of each crystal mix, which for a reactive metal can take up most or all of the contact, as that may be only 11 Å thick", "the search is short and can miss the lowest arrangement, and the barriers have no image lowering or band bending", "the k-mesh is shifted to leave out the zone's centre, so states at a band's very edge aren't sampled; a negative barrier means that the Fermi level lies in the band, and its size is rough", "VASP supplied the band edges' small steps from the k-mesh to the true extrema, and the spin–orbit shift", "in choosing the cells, any more or less N than a stoichiometric face has was priced at whichever end of the semiconductor's range of chemical potentials favours it least"], "caution": "Some of these results are doubtful; see the notes after them.", "electron_barrier_eV": 3.16, "hole_barrier_eV": 2.62, "hse06_band_gap_eV": 5.78, "interface_energy_J_per_m2": 2.4, "interface_energy_with_no_reservoir_J_per_m2": 2.75, "values_are": "means over the cells", "cells_without_a_result": 0, "barrier_standard_error_eV": 0.16, "barrier_standard_error_is": "from the 0.27 eV by which such a contact's cells usually scatter", "chemical_potentials_against_the_elements_eV": {"B": -1.32, "N": -1.32, "Ti": -0.16, "Cu": -0.12}, "cells": [{"contact_face": "(001)", "contact_strains_percent": [0.4, -5.4], "area_angstrom2": 55.4, "formula": "B96Cu36N98Ti36", "electron_barrier_eV": 3.15, "hole_barrier_eV": 2.63, "interface_energy_J_per_m2": 2.11, "k_mesh": [6, 2, 1], "largest_force_eV_per_angstrom": 0.183, "relaxation_settled": false, "thickest_mixed_layer_angstrom": 0.0, "contact_atoms": 72, "contact_atoms_over_3.6_angstrom_from_the_semiconductors": 53, "structure_from_the_learned_potential": {"lattice_angstrom": [[2.555, 3.613, 0.0], [-10.22, 7.227, 0.0], [0.592, 1.5, 39.059]], "species": ["Cu", "Cu", "Cu", "Cu", "Cu", "Cu", "Cu", "Cu", "Cu", "Cu", "Cu", "Cu", "Ti", "Ti", "Ti", "Ti", "Ti", "Ti", "N", "N", "N", "N", "B", "N", "B", "B", "N", "B", "B", "B", "B", "B", "N", "B", "N", "N", "N", "B", "B", "N", "B", "N", "N", "N", "B", "N", "B", "B", "N", "N", "N", "B", "B", "B", "B", "B", "B", "N", "N", "B", "N", "B", "N", "B", "N", "N", "B", "N", "N", "B", "N", "B", "B", "B", "N", "N", "N", "B", "N", "N", "N", "N", "N", "N", "B", "B", "B", "B", "B", "B", "N", "N", "N", "N", "N", "N", "B", "B", "B", "B", "B", "B", "N", "N", "N", "N", "N", "N", "B", "B", "B", "B", "B", "B", "N", "N", "N", "N", "N", "N", "B", "B", "B", "B", "B", "B", "N", "N", "N", "N", "N", "N", "B", "B", "B", "B", "B", "B", "N", "N", "N", "N", "N", "N", "B", "B", "B", "B", "B", "B", "B", "N", "N", "B", "N", "B", "N", "N", "B", "N", "B", "B", "B", "N", "B", "B", "N", "N", "N", "N", "B", "B", "N", "B", "B", "N", "N", "B", "N", "B", "B", "N", "B", "B", "N", "N", "B", "N", "B", "B", "N", "N", "B", "N", "N", "B", "N", "B", "B", "N", "B", "N", "B", "N", "B", "N", "B", "B", "N", "N", "N", "N", "Ti", "Ti", "Ti", "Ti", "Ti", "Ti", "Ti", "Ti", "Ti", "Ti", "Ti", "Ti", "Cu", "Cu", "Cu", "Cu", "Cu", "Cu", "Cu", "Cu", "Cu", "Cu", "Cu", "Cu", "Ti", "Ti", "Ti", "Ti", "Ti", "Ti", "Cu", "Cu", "Cu", "Cu", "Cu", "Cu", "Cu", "Cu", "Cu", "Cu", "Cu", "Cu", "Ti", "Ti", "Ti", "Ti", "Ti", "Ti", "Ti", "Ti", "Ti", "Ti", "Ti", "Ti"], "cartesian_positions_angstrom": [[-7.463, 8.807, -14.2], [-7.244, 5.559, -14.191], [-0.253, 1.121, -14.151], [-0.451, 4.335, -14.071], [-3.963, 6.502, -14.048], [-3.67, 3.392, -14.001], [-8.827, 7.029, -12.987], [1.114, 2.883, -12.906], [-6.007, 7.294, -12.897], [-5.347, 4.75, -12.774], [-1.672, 2.581, -12.751], [-2.312, 5.158, -12.708], [-7.462, 5.669, -11.487], [-7.582, 8.797, -11.432], [-4.094, 6.494, -11.302], [-0.014, 1.035, -11.29], [-0.193, 4.207, -11.24], [-3.668, 3.453, -11.23], [-0.036, 2.669, -9.63], [-7.652, 9.95, -9.628], [-7.594, 6.329, -9.575], [-2.564, 6.321, -9.555], [1.29, 1.867, -9.54], [-2.613, 2.646, -9.55], [-1.328, 1.818, -9.538], [-6.328, 9.142, -9.533], [-5.059, 6.277, -9.501], [-1.322, 5.478, -9.445], [-3.814, 5.422, -9.436], [-6.332, 5.512, -9.426], [0.009, -0.006, -8.332], [-7.63, 7.254, -8.323], [-6.36, 8.137, -8.321], [-0.011, 3.579, -8.306], [-8.928, 8.123, -8.306], [1.266, 4.48, -8.3], [-1.303, 4.457, -8.307], [-5.086, 7.24, -8.296], [-5.111, 3.603, -8.276], [-6.363, 4.498, -8.281], [-2.574, 3.579, -8.261], [-3.825, 4.468, -8.256], [-7.654, 9.932, -7.042], [-0.009, 2.687, -7.038], [1.284, 1.805, -7.02], [-7.652, 6.339, -7.033], [-6.37, 9.042, -7.026], [-1.285, 1.779, -7.009], [-2.562, 2.68, -7.012], [-5.105, 6.324, -7.019], [-2.549, 6.304, -7.013], [-6.38, 5.425, -6.992], [-1.28, 5.398, -6.998], [-3.828, 5.416, -6.984], [0.008, -0.003, -5.746], [-7.661, 7.244, -5.745], [-0.001, 3.602, -5.743], [-8.942, 8.141, -5.749], [-6.38, 8.142, -5.757], [-5.105, 7.236, -5.741], [-1.277, 0.893, -5.742], [-2.552, 3.604, -5.729], [-6.385, 4.523, -5.738], [-5.112, 3.615, -5.733], [-1.278, 4.51, -5.746], [-3.832, 4.51, -5.739], [1.275, 1.804, -4.462], [0.005, 2.71, -4.47], [-7.67, 9.932, -4.472], [-6.391, 9.032, -4.469], [-7.669, 6.324, -4.476], [-1.271, 1.808, -4.464], [-6.383, 5.427, -4.461], [-1.276, 5.421, -4.461], [-2.554, 2.705, -4.465], [-5.106, 6.331, -4.472], [-2.551, 6.328, -4.468], [-3.826, 5.422, -4.462], [-6.387, 8.13, -3.194], [-3.832, 4.517, -3.194], [-6.387, 4.517, -3.194], [-1.278, 4.517, -3.194], [-8.942, 8.13, -3.194], [-1.278, 0.903, -3.194], [-7.665, 7.227, -3.194], [-5.11, 3.613, -3.194], [-5.11, 7.227, -3.194], [-2.555, 3.613, -3.194], [-10.22, 7.227, -3.194], [0.0, 3.613, -3.194], [-7.665, 6.323, -1.916], [-2.555, 6.323, -1.916], [-5.11, 6.323, -1.916], [-2.555, 2.71, -1.916], [-7.665, 9.936, -1.916], [0.0, 2.71, -1.916], [-6.387, 9.033, -1.916], [-3.832, 5.42, -1.916], [-6.387, 5.42, -1.916], [-1.278, 5.42, -1.916], [1.278, 1.807, -1.916], [-1.278, 1.807, -1.916], [-6.387, 8.13, -0.639], [-3.832, 4.517, -0.639], [-6.387, 4.517, -0.639], [-1.278, 4.517, -0.639], [-8.942, 8.13, -0.639], [-1.278, 0.903, -0.639], [-7.665, 7.227, -0.639], [-5.11, 3.613, -0.639], [-5.11, 7.227, -0.639], [-2.555, 3.613, -0.639], [0.0, 0.0, -0.639], [0.0, 3.613, -0.639], [-7.665, 6.323, 0.639], [-2.555, 6.323, 0.639], [-5.11, 6.323, 0.639], [-2.555, 2.71, 0.639], [-7.665, 9.936, 0.639], [0.0, 2.71, 0.639], [-6.387, 9.033, 0.639], [-3.832, 5.42, 0.639], [-6.387, 5.42, 0.639], [-1.278, 5.42, 0.639], [-8.942, 9.033, 0.639], [-1.278, 1.807, 0.639], [-6.387, 8.13, 1.916], [-3.832, 4.517, 1.916], [-6.387, 4.517, 1.916], [-1.278, 4.517, 1.916], [-8.942, 8.13, 1.916], [-1.278, 0.903, 1.916], [-7.665, 7.227, 1.916], [-5.11, 3.613, 1.916], [-5.11, 7.227, 1.916], [-2.555, 3.613, 1.916], [-10.22, 7.227, 1.916], [0.0, 3.613, 1.916], [-7.665, 6.323, 3.194], [-2.555, 6.323, 3.194], [-5.11, 6.323, 3.194], [-2.555, 2.71, 3.194], [-7.665, 9.936, 3.194], [0.0, 2.71, 3.194], [-6.387, 9.033, 3.194], [-3.832, 5.42, 3.194], [-6.387, 5.42, 3.194], [-1.278, 5.42, 3.194], [1.278, 1.807, 3.194], [-1.278, 1.807, 3.194], [-7.664, 7.234, 4.45], [-6.389, 8.136, 4.464], [-8.94, 8.139, 4.462], [-5.111, 7.229, 4.455], [-6.388, 4.512, 4.463], [-0.0, 0.013, 4.463], [-1.284, 0.907, 4.467], [-3.836, 4.51, 4.472], [-5.112, 3.607, 4.47], [-1.282, 4.52, 4.474], [-0.007, 3.624, 4.466], [-2.554, 3.615, 4.472], [-6.384, 9.052, 5.715], [-7.661, 6.331, 5.726], [1.278, 1.833, 5.718], [-6.393, 5.414, 5.722], [-5.12, 6.315, 5.735], [-7.66, 9.952, 5.736], [-2.564, 6.309, 5.758], [-0.005, 2.726, 5.747], [-3.842, 5.408, 5.741], [-1.277, 1.812, 5.743], [-2.56, 2.708, 5.759], [-1.281, 5.413, 5.756], [-7.661, 7.254, 6.957], [-8.939, 8.152, 6.971], [-6.381, 8.141, 6.985], [-5.117, 7.224, 6.974], [-6.396, 4.501, 7.005], [0.006, 0.021, 6.999], [-2.568, 7.204, 7.021], [-1.276, 0.912, 7.024], [-0.0, 3.62, 7.032], [-2.56, 3.604, 7.037], [-3.85, 4.501, 7.045], [-1.283, 4.514, 7.06], [-6.388, 9.065, 8.229], [-7.656, 6.311, 8.241], [1.306, 1.848, 8.243], [-6.42, 5.41, 8.252], [-7.633, 9.951, 8.276], [-5.14, 6.28, 8.286], [-3.858, 5.397, 8.309], [-2.584, 6.298, 8.339], [0.001, 2.7, 8.326], [-1.264, 1.79, 8.345], [-2.56, 2.699, 8.351], [-1.276, 5.408, 8.366], [-7.634, 7.351, 9.375], [-8.876, 8.15, 9.407], [-5.155, 7.327, 9.4], [-6.375, 8.149, 9.467], [-5.204, 3.686, 9.542], [1.318, 4.452, 9.55], [-10.102, 7.283, 9.548], [-3.919, 8.136, 9.551], [-2.583, 3.694, 9.559], [0.058, 3.593, 9.62], [-3.909, 4.491, 9.646], [-1.278, 4.504, 9.656], [-7.195, 10.312, 11.053], [0.204, 2.74, 11.114], [-5.345, 9.063, 11.119], [-4.246, 6.01, 11.227], [-8.362, 8.613, 11.328], [-3.986, 3.017, 11.421], [-1.002, 0.879, 11.575], [-1.391, 3.819, 11.627], [-6.412, 7.197, 13.033], [-9.411, 6.708, 13.148], [-5.921, 4.384, 13.18], [-3.063, 5.015, 13.342], [0.354, 2.601, 13.334], [-2.617, 2.008, 13.492], [-8.114, 8.528, 14.634], [-7.874, 5.289, 14.642], [-0.809, 0.771, 14.773], [-4.654, 6.355, 14.767], [-4.358, 3.157, 14.848], [-1.309, 3.82, 14.863], [-9.392, 6.703, 15.972], [-6.653, 7.088, 15.916], [-2.541, 2.005, 16.127], [0.461, 2.595, 16.045], [-5.939, 4.541, 16.0], [-3.087, 4.953, 16.092], [-0.817, 0.76, 17.48], [-8.136, 8.49, 17.442], [-4.348, 3.171, 17.496], [-1.266, 3.821, 17.507], [-7.846, 5.374, 17.444], [-4.75, 6.26, 17.479], [-9.417, 6.716, 18.924], [-6.651, 7.082, 18.945], [-2.514, 2.059, 18.894], [0.439, 2.594, 18.901], [-5.939, 4.495, 18.926], [-3.087, 4.908, 18.899], [-0.862, 0.793, 20.197], [-8.161, 8.539, 20.209], [-4.351, 3.086, 20.172], [-1.246, 3.886, 20.183], [-7.896, 5.267, 20.192], [-4.661, 6.278, 20.175], [-9.445, 6.703, 21.674], [-6.527, 7.185, 21.686], [-2.561, 2.044, 21.677], [0.38, 2.597, 21.677], [-5.986, 4.343, 21.69], [-3.044, 4.955, 21.679], [-0.899, 0.787, 23.425], [-8.184, 8.518, 23.399], [-4.302, 3.141, 23.478], [-1.282, 3.888, 23.436], [-7.801, 5.365, 23.418], [-4.714, 6.138, 23.476]]}, "structure_relaxed_in_r2scan": {"lattice_angstrom": [[2.555, 3.613, 0.0], [-10.22, 7.227, 0.0], [0.516, 1.544, 39.014]], "species": ["Cu", "Cu", "Cu", "Cu", "Cu", "Cu", "Cu", "Cu", "Cu", "Cu", "Cu", "Cu", "Ti", "Ti", "Ti", "Ti", "Ti", "Ti", "N", "N", "N", "N", "B", "N", "B", "B", "N", "B", "B", "B", "B", "B", "N", "B", "N", "N", "N", "B", "B", "N", "B", "N", "N", "N", "B", "N", "B", "B", "N", "N", "N", "B", "B", "B", "B", "B", "B", "N", "N", "B", "N", "B", "N", "B", "N", "N", "B", "N", "N", "B", "N", "B", "B", "B", "N", "N", "N", "B", "N", "N", "N", "N", "N", "N", "B", "B", "B", "B", "B", "B", "N", "N", "N", "N", "N", "N", "B", "B", "B", "B", "B", "B", "N", "N", "N", "N", "N", "N", "B", "B", "B", "B", "B", "B", "N", "N", "N", "N", "N", "N", "B", "B", "B", "B", "B", "B", "N", "N", "N", "N", "N", "N", "B", "B", "B", "B", "B", "B", "N", "N", "N", "N", "N", "N", "B", "B", "B", "B", "B", "B", "B", "N", "N", "B", "N", "B", "N", "N", "B", "N", "B", "B", "B", "N", "B", "B", "N", "N", "N", "N", "B", "B", "N", "B", "B", "N", "N", "B", "N", "B", "B", "N", "B", "B", "N", "N", "B", "N", "B", "B", "N", "N", "B", "N", "N", "B", "N", "B", "B", "N", "B", "N", "B", "N", "B", "N", "B", "B", "N", "N", "N", "N", "Ti", "Ti", "Ti", "Ti", "Ti", "Ti", "Ti", "Ti", "Ti", "Ti", "Ti", "Ti", "Cu", "Cu", "Cu", "Cu", "Cu", "Cu", "Cu", "Cu", "Cu", "Cu", "Cu", "Cu", "Ti", "Ti", "Ti", "Ti", "Ti", "Ti", "Cu", "Cu", "Cu", "Cu", "Cu", "Cu", "Cu", "Cu", "Cu", "Cu", "Cu", "Cu", "Ti", "Ti", "Ti", "Ti", "Ti", "Ti", "Ti", "Ti", "Ti", "Ti", "Ti", "Ti"], "cartesian_positions_angstrom": [[-7.453, 8.798, -14.197], [-7.151, 5.654, -14.191], [-0.242, 1.056, -14.132], [-0.467, 4.238, -14.056], [-3.879, 6.591, -14.021], [-3.637, 3.388, -13.984], [-8.816, 6.993, -12.974], [1.119, 2.817, -12.883], [-5.91, 7.395, -12.917], [-5.227, 4.852, -12.798], [-1.705, 2.488, -12.752], [-2.281, 5.18, -12.69], [-7.363, 5.722, -11.494], [-7.539, 8.733, -11.375], [-4.05, 6.644, -11.255], [-0.022, 0.992, -11.258], [-0.21, 4.153, -11.258], [-3.618, 3.547, -11.222], [-0.056, 2.666, -9.654], [-7.647, 9.984, -9.643], [-7.586, 6.378, -9.571], [-2.574, 6.35, -9.534], [1.286, 1.909, -9.557], [-2.635, 2.643, -9.574], [-1.353, 1.821, -9.559], [-6.305, 9.181, -9.556], [-5.06, 6.288, -9.497], [-1.36, 5.494, -9.457], [-3.824, 5.428, -9.468], [-6.331, 5.494, -9.47], [0.009, 0.024, -8.339], [-7.623, 7.289, -8.336], [-6.353, 8.18, -8.327], [-0.019, 3.587, -8.322], [-8.931, 8.159, -8.326], [1.25, 4.498, -8.311], [-1.313, 4.468, -8.324], [-5.092, 7.259, -8.307], [-5.124, 3.635, -8.284], [-6.376, 4.53, -8.28], [-2.586, 3.588, -8.285], [-3.828, 4.489, -8.265], [-7.655, 9.956, -7.042], [-0.011, 2.692, -7.042], [1.29, 1.815, -7.037], [-7.647, 6.355, -7.033], [-6.368, 9.063, -7.036], [-1.291, 1.785, -7.023], [-2.572, 2.683, -7.022], [-5.103, 6.336, -7.007], [-2.558, 6.321, -7.007], [-6.38, 5.441, -7.004], [-1.297, 5.408, -7.003], [-3.834, 5.425, -6.995], [0.005, 0.007, -5.754], [-7.657, 7.241, -5.755], [-0.004, 3.6, -5.754], [-8.937, 8.141, -5.756], [-6.381, 8.148, -5.751], [-5.11, 7.237, -5.741], [-1.285, 0.896, -5.748], [-2.563, 3.602, -5.742], [-6.386, 4.522, -5.736], [-5.112, 3.617, -5.734], [-1.284, 4.502, -5.746], [-3.832, 4.514, -5.732], [1.28, 1.806, -4.474], [-0.002, 2.706, -4.474], [-7.665, 9.94, -4.476], [-6.386, 9.04, -4.472], [-7.663, 6.33, -4.472], [-1.278, 1.801, -4.469], [-6.388, 5.426, -4.466], [-1.28, 5.417, -4.465], [-2.557, 2.705, -4.471], [-5.11, 6.327, -4.465], [-2.554, 6.322, -4.466], [-3.834, 5.423, -4.46], [-6.387, 8.13, -3.194], [-3.832, 4.517, -3.194], [-6.387, 4.517, -3.194], [-1.278, 4.517, -3.194], [-8.942, 8.13, -3.194], [-1.278, 0.903, -3.194], [-7.665, 7.227, -3.194], [-5.11, 3.613, -3.194], [-5.11, 7.227, -3.194], [-2.555, 3.613, -3.194], [-10.22, 7.227, -3.194], [0.0, 3.613, -3.194], [-7.665, 6.323, -1.916], [-2.555, 6.323, -1.916], [-5.11, 6.323, -1.916], [-2.555, 2.71, -1.916], [-7.665, 9.936, -1.916], [0.0, 2.71, -1.916], [-6.387, 9.033, -1.916], [-3.832, 5.42, -1.916], [-6.387, 5.42, -1.916], [-1.278, 5.42, -1.916], [1.278, 1.807, -1.916], [-1.278, 1.807, -1.916], [-6.387, 8.13, -0.639], [-3.832, 4.517, -0.639], [-6.387, 4.517, -0.639], [-1.278, 4.517, -0.639], [-8.942, 8.13, -0.639], [-1.278, 0.903, -0.639], [-7.665, 7.227, -0.639], [-5.11, 3.613, -0.639], [-5.11, 7.227, -0.639], [-2.555, 3.613, -0.639], [0.0, 0.0, -0.639], [0.0, 3.613, -0.639], [-7.665, 6.323, 0.639], [-2.555, 6.323, 0.639], [-5.11, 6.323, 0.639], [-2.555, 2.71, 0.639], [-7.665, 9.936, 0.639], [0.0, 2.71, 0.639], [-6.387, 9.033, 0.639], [-3.832, 5.42, 0.639], [-6.387, 5.42, 0.639], [-1.278, 5.42, 0.639], [-8.942, 9.033, 0.639], [-1.278, 1.807, 0.639], [-6.387, 8.13, 1.916], [-3.832, 4.517, 1.916], [-6.387, 4.517, 1.916], [-1.278, 4.517, 1.916], [-8.942, 8.13, 1.916], [-1.278, 0.903, 1.916], [-7.665, 7.227, 1.916], [-5.11, 3.613, 1.916], [-5.11, 7.227, 1.916], [-2.555, 3.613, 1.916], [-10.22, 7.227, 1.916], [0.0, 3.613, 1.916], [-7.665, 6.323, 3.194], [-2.555, 6.323, 3.194], [-5.11, 6.323, 3.194], [-2.555, 2.71, 3.194], [-7.665, 9.936, 3.194], [0.0, 2.71, 3.194], [-6.387, 9.033, 3.194], [-3.832, 5.42, 3.194], [-6.387, 5.42, 3.194], [-1.278, 5.42, 3.194], [1.278, 1.807, 3.194], [-1.278, 1.807, 3.194], [-7.667, 7.232, 4.459], [-6.387, 8.131, 4.457], [-8.94, 8.138, 4.459], [-5.113, 7.226, 4.46], [-6.389, 4.511, 4.467], [0.001, 0.009, 4.466], [-1.278, 0.908, 4.473], [-3.834, 4.51, 4.476], [-5.11, 3.606, 4.473], [-1.277, 4.519, 4.482], [-0.001, 3.616, 4.479], [-2.551, 3.612, 4.478], [-6.389, 9.045, 5.721], [-7.663, 6.327, 5.731], [1.283, 1.824, 5.733], [-6.393, 5.416, 5.732], [-5.113, 6.311, 5.739], [-7.657, 9.953, 5.736], [-2.561, 6.313, 5.758], [0.001, 2.719, 5.759], [-3.832, 5.405, 5.754], [-1.276, 1.811, 5.762], [-2.555, 2.713, 5.764], [-1.275, 5.418, 5.77], [-7.664, 7.256, 6.986], [-8.928, 8.161, 6.986], [-6.38, 8.143, 6.984], [-5.122, 7.231, 6.974], [-6.399, 4.502, 7.012], [0.015, 0.031, 7.02], [-2.565, 7.206, 7.032], [-1.274, 0.912, 7.033], [0.002, 3.622, 7.056], [-2.546, 3.604, 7.054], [-3.842, 4.494, 7.043], [-1.278, 4.521, 7.06], [-6.384, 9.082, 8.251], [-7.652, 6.332, 8.266], [1.311, 1.855, 8.278], [-6.425, 5.422, 8.276], [-7.628, 9.963, 8.285], [-5.136, 6.276, 8.298], [-3.849, 5.388, 8.322], [-2.59, 6.296, 8.331], [0.005, 2.707, 8.338], [-1.262, 1.8, 8.358], [-2.557, 2.704, 8.354], [-1.274, 5.417, 8.378], [-7.627, 7.347, 9.465], [-8.862, 8.163, 9.434], [-5.159, 7.371, 9.318], [-6.363, 8.146, 9.468], [-5.212, 3.678, 9.534], [1.322, 4.458, 9.55], [-10.099, 7.294, 9.575], [-3.929, 8.094, 9.57], [-2.571, 3.679, 9.568], [0.066, 3.603, 9.625], [-3.908, 4.475, 9.632], [-1.28, 4.508, 9.645], [-7.253, 10.296, 11.056], [0.158, 2.775, 11.125], [-5.44, 9.129, 11.123], [-4.25, 5.983, 11.187], [-8.459, 8.652, 11.389], [-4.001, 3.062, 11.403], [-1.066, 0.923, 11.57], [-1.399, 3.892, 11.634], [-6.432, 7.245, 13.021], [-9.471, 6.764, 13.155], [-5.948, 4.406, 13.064], [-3.127, 5.024, 13.342], [0.233, 2.582, 13.324], [-2.663, 2.102, 13.471], [-8.131, 8.623, 14.611], [-7.85, 5.404, 14.599], [-1.011, 0.649, 14.738], [-4.646, 6.443, 14.749], [-4.485, 3.102, 14.838], [-1.29, 3.96, 14.847], [-9.383, 6.84, 15.923], [-6.63, 7.219, 15.895], [-2.538, 2.147, 16.09], [0.256, 2.44, 16.006], [-5.923, 4.653, 15.946], [-3.2, 4.875, 16.058], [-0.977, 0.686, 17.431], [-8.148, 8.6, 17.399], [-4.437, 3.151, 17.474], [-1.306, 3.893, 17.489], [-7.821, 5.488, 17.386], [-4.737, 6.339, 17.442], [-9.396, 6.867, 18.865], [-6.623, 7.217, 18.886], [-2.529, 2.153, 18.879], [0.246, 2.443, 18.865], [-5.935, 4.596, 18.901], [-3.19, 4.858, 18.891], [-1.036, 0.673, 20.134], [-8.144, 8.669, 20.137], [-4.439, 3.064, 20.134], [-1.274, 3.946, 20.142], [-7.876, 5.413, 20.13], [-4.658, 6.363, 20.13], [-9.472, 6.79, 21.619], [-6.516, 7.308, 21.63], [-2.631, 2.058, 21.657], [0.286, 2.57, 21.632], [-5.999, 4.42, 21.65], [-3.094, 4.978, 21.663], [-0.974, 0.779, 23.374], [-8.218, 8.578, 23.339], [-4.353, 3.181, 23.456], [-1.35, 3.874, 23.412], [-7.795, 5.488, 23.36], [-4.729, 6.228, 23.416]]}}, {"contact_face": "(001)", "contact_strains_percent": [2.0, -6.8], "area_angstrom2": 46.2, "formula": "B76Cu40N76Ti35", "electron_barrier_eV": 3.09, "hole_barrier_eV": 2.69, "interface_energy_J_per_m2": 2.51, "rough_electron_barriers_at_the_semiconductors_upper_and_lower_faces_from_the_field_in_its_middle_eV": [3.03, 3.16], "k_mesh": [6, 4, 1], "largest_force_eV_per_angstrom": 0.271, "relaxation_settled": true, "thickest_mixed_layer_angstrom": 0.0, "contact_atoms": 75, "contact_atoms_over_3.6_angstrom_from_the_semiconductors": 57, "structure_from_the_learned_potential": {"lattice_angstrom": [[2.555, 3.613, 0.0], [-7.665, 7.227, 0.0], [3.268, -3.076, 42.013]], "species": ["Cu", "Cu", "Cu", "Cu", "Cu", "Cu", "Cu", "Cu", "Cu", "Cu", "Ti", "Ti", "Ti", "Ti", "Ti", "N", "B", "N", "N", "B", "N", "B", "B", "N", "B", "N", "B", "B", "N", "N", "N", "B", "B", "B", "N", "N", "B", "N", "B", "N", "B", "B", "N", "N", "B", "B", "N", "B", "B", "N", "N", "B", "N", "B", "N", "N", "B", "N", "N", "N", "N", "N", "B", "B", "B", "B", "B", "N", "N", "N", "N", "N", "B", "B", "B", "B", "B", "N", "N", "N", "N", "N", "B", "B", "B", "B", "B", "N", "N", "N", "N", "N", "B", "B", "B", "B", "B", "N", "N", "N", "N", "N", "B", "B", "B", "B", "B", "N", "N", "N", "N", "N", "B", "B", "B", "B", "B", "B", "N", "N", "B", "B", "N", "B", "N", "N", "B", "N", "N", "B", "B", "N", "B", "N", "N", "B", "B", "B", "B", "B", "N", "B", "N", "N", "B", "N", "N", "N", "B", "B", "N", "B", "N", "N", "N", "B", "B", "B", "B", "B", "N", "B", "B", "N", "N", "N", "N", "Ti", "Ti", "Ti", "Ti", "Ti", "Cu", "Cu", "Cu", "Cu", "Cu", "Cu", "Cu", "Cu", "Cu", "Cu", "Ti", "Ti", "Ti", "Ti", "Ti", "Ti", "Ti", "Ti", "Ti", "Ti", "Cu", "Cu", "Cu", "Cu", "Cu", "Cu", "Cu", "Cu", "Cu", "Cu", "Ti", "Ti", "Ti", "Ti", "Ti", "Cu", "Cu", "Cu", "Cu", "Cu", "Cu", "Cu", "Cu", "Cu", "Cu", "Ti", "Ti", "Ti", "Ti", "Ti", "Ti", "Ti", "Ti", "Ti", "Ti"], "cartesian_positions_angstrom": [[-3.752, 7.434, -13.036], [-3.028, 4.731, -12.972], [-6.508, 7.118, -12.964], [0.594, 2.773, -12.928], [0.057, 5.47, -12.871], [-1.811, 6.56, -11.807], [-5.015, 5.561, -11.802], [-5.25, 8.96, -11.784], [-1.237, 3.665, -11.573], [-0.591, 1.007, -11.57], [-3.829, 7.565, -10.305], [-3.24, 4.73, -10.206], [-6.424, 6.956, -10.201], [0.976, 2.721, -9.999], [-0.117, 5.47, -9.909], [-2.237, 6.481, -9.758], [-1.239, 3.536, -9.502], [-6.437, 8.136, -8.368], [-3.78, 8.136, -8.349], [-2.446, 7.245, -8.345], [1.183, 4.425, -8.3], [-5.092, 7.328, -8.291], [-0.058, 0.03, -8.288], [-3.758, 4.508, -8.235], [-2.504, 3.645, -8.188], [-1.23, 4.503, -8.181], [-0.043, 3.597, -8.125], [-3.805, 9.048, -7.073], [-5.095, 6.344, -7.071], [-5.111, 9.908, -7.049], [-2.535, 6.336, -7.049], [-6.39, 9.007, -7.037], [-3.808, 5.452, -7.043], [-1.302, 1.745, -7.0], [-2.536, 2.689, -6.986], [-0.03, 2.627, -6.978], [-1.275, 5.46, -6.966], [-3.813, 8.143, -5.773], [-5.09, 7.236, -5.762], [-6.383, 8.109, -5.763], [0.008, -0.031, -5.744], [-2.537, 7.254, -5.762], [-3.82, 4.544, -5.749], [1.273, 4.471, -5.74], [-2.552, 3.63, -5.714], [-0.009, 3.584, -5.699], [-1.275, 4.522, -5.722], [-3.82, 9.038, -4.479], [1.282, 1.796, -4.47], [-5.104, 6.338, -4.484], [-5.107, 9.924, -4.473], [-3.83, 5.433, -4.471], [-2.55, 6.339, -4.485], [-1.278, 1.789, -4.464], [-2.55, 2.71, -4.466], [-0.003, 2.688, -4.451], [-1.276, 5.429, -4.45], [-3.832, 8.13, -3.194], [-1.278, 4.517, -3.194], [-3.832, 4.517, -3.194], [-6.387, 8.13, -3.194], [1.278, 4.517, -3.194], [-5.11, 7.227, -3.194], [-2.555, 3.613, -3.194], [-2.555, 7.227, -3.194], [-7.665, 7.227, -3.194], [0.0, 3.613, -3.194], [-5.11, 6.323, -1.916], [-2.555, 2.71, -1.916], [-2.555, 6.323, -1.916], [-5.11, 9.936, -1.916], [0.0, 2.71, -1.916], [-3.832, 9.033, -1.916], [-1.278, 5.42, -1.916], [-3.832, 5.42, -1.916], [-6.387, 9.033, -1.916], [-1.278, 1.807, -1.916], [-3.832, 8.13, -0.639], [-1.278, 4.517, -0.639], [-3.832, 4.517, -0.639], [-6.387, 8.13, -0.639], [1.278, 4.517, -0.639], [-5.11, 7.227, -0.639], [-2.555, 3.613, -0.639], [-2.555, 7.227, -0.639], [-7.665, 7.227, -0.639], [0.0, 3.613, -0.639], [-5.11, 6.323, 0.639], [-2.555, 2.71, 0.639], [-2.555, 6.323, 0.639], [-5.11, 9.936, 0.639], [0.0, 2.71, 0.639], [-3.832, 9.033, 0.639], [-1.278, 5.42, 0.639], [-3.832, 5.42, 0.639], [-6.387, 9.033, 0.639], [-1.278, 1.807, 0.639], [-3.832, 8.13, 1.916], [-1.278, 4.517, 1.916], [-3.832, 4.517, 1.916], [-6.387, 8.13, 1.916], [1.278, 4.517, 1.916], [-5.11, 7.227, 1.916], [-2.555, 3.613, 1.916], [-2.555, 7.227, 1.916], [-7.665, 7.227, 1.916], [0.0, 3.613, 1.916], [-5.11, 6.323, 3.194], [-2.555, 2.71, 3.194], [-2.555, 6.323, 3.194], [-5.11, 9.936, 3.194], [0.0, 2.71, 3.194], [-3.832, 9.033, 3.194], [-1.278, 5.42, 3.194], [-3.832, 5.42, 3.194], [-6.387, 9.033, 3.194], [-1.278, 1.807, 3.194], [-0.0, 3.617, 4.462], [1.277, 4.519, 4.47], [-1.278, 4.522, 4.466], [0.007, 0.005, 4.467], [-5.112, 7.232, 4.464], [-6.385, 8.138, 4.469], [-2.555, 7.231, 4.468], [-3.832, 8.129, 4.47], [-3.832, 4.517, 4.472], [-2.553, 3.623, 4.464], [0.004, 2.703, 5.734], [-2.553, 2.717, 5.737], [-1.276, 1.812, 5.734], [1.276, 1.797, 5.734], [-5.114, 9.924, 5.748], [-1.276, 5.431, 5.731], [-5.117, 6.326, 5.751], [-2.556, 6.334, 5.752], [-3.834, 5.425, 5.747], [-3.832, 9.022, 5.745], [0.003, 3.609, 6.985], [-0.007, -0.008, 6.999], [-2.556, 3.625, 6.996], [-1.275, 4.523, 7.009], [-5.109, 7.215, 7.02], [-6.387, 8.11, 7.02], [1.274, 4.517, 7.02], [-2.552, 7.237, 7.023], [-3.832, 4.527, 7.041], [-3.838, 8.122, 7.042], [0.003, 2.668, 8.269], [1.266, 1.778, 8.274], [-1.298, 1.814, 8.289], [-2.554, 2.709, 8.29], [-1.268, 5.437, 8.296], [-5.126, 9.89, 8.312], [-5.12, 6.307, 8.305], [-2.547, 6.338, 8.318], [-3.832, 9.011, 8.32], [-3.822, 5.446, 8.326], [0.014, 3.626, 9.444], [-2.515, 3.712, 9.446], [-0.055, 0.08, 9.45], [-1.239, 4.475, 9.501], [-5.142, 7.267, 9.547], [-2.528, 7.323, 9.556], [1.255, 4.534, 9.564], [-6.446, 8.076, 9.578], [-3.788, 4.534, 9.605], [-3.857, 8.137, 9.641], [0.159, 1.694, 11.243], [-3.991, 9.783, 11.249], [-0.319, 4.636, 11.324], [-3.802, 6.734, 11.39], [-3.681, 3.752, 11.502], [1.532, 3.432, 12.731], [-1.58, 2.856, 12.802], [-5.472, 8.133, 12.801], [-2.232, 5.381, 12.922], [-5.168, 5.005, 12.956], [0.184, 1.667, 14.049], [-0.215, 4.617, 14.089], [-4.258, 9.907, 14.117], [-3.845, 6.792, 14.146], [-3.504, 3.658, 14.195], [-5.142, 4.985, 15.646], [-2.131, 5.583, 15.644], [-1.558, 2.777, 15.607], [1.502, 3.508, 15.606], [-5.594, 7.949, 15.618], [-4.331, 9.733, 17.382], [-3.851, 6.794, 17.381], [-3.393, 3.81, 17.378], [-0.297, 4.562, 17.375], [0.223, 1.708, 17.377], [-5.104, 5.018, 18.865], [-2.131, 5.594, 18.86], [-1.593, 2.743, 18.866], [1.488, 3.49, 18.874], [-5.583, 7.961, 18.871], [-4.304, 9.764, 20.152], [-3.815, 6.835, 20.155], [-3.4, 3.804, 20.152], [-0.332, 4.531, 20.148], [0.206, 1.676, 20.147], [1.488, 3.495, 21.596], [-5.609, 7.927, 21.594], [-5.102, 5.022, 21.59], [-2.089, 5.653, 21.59], [-1.612, 2.708, 21.589], [-4.324, 9.732, 23.031], [-3.81, 6.845, 23.022], [-3.343, 3.88, 23.021], [-0.373, 4.464, 23.032], [0.21, 1.685, 23.035], [1.491, 3.482, 24.315], [-5.612, 7.91, 24.31], [-5.09, 5.041, 24.305], [-2.059, 5.713, 24.31], [-1.65, 2.647, 24.316], [-4.343, 9.678, 25.813], [-3.828, 6.829, 25.801], [-3.344, 3.902, 25.783], [-0.346, 4.506, 25.791], [0.217, 1.665, 25.806], [1.49, 3.475, 27.572], [-5.627, 7.858, 27.588], [-5.085, 5.022, 27.572], [-2.05, 5.738, 27.522], [-1.652, 2.682, 27.518]]}, "structure_relaxed_in_r2scan": {"lattice_angstrom": [[2.555, 3.613, 0.0], [-7.665, 7.227, 0.0], [3.338, -3.09, 42.065]], "species": ["Cu", "Cu", "Cu", "Cu", "Cu", "Cu", "Cu", "Cu", "Cu", "Cu", "Ti", "Ti", "Ti", "Ti", "Ti", "N", "B", "N", "N", "B", "N", "B", "B", "N", "B", "N", "B", "B", "N", "N", "N", "B", "B", "B", "N", "N", "B", "N", "B", "N", "B", "B", "N", "N", "B", "B", "N", "B", "B", "N", "N", "B", "N", "B", "N", "N", "B", "N", "N", "N", "N", "N", "B", "B", "B", "B", "B", "N", "N", "N", "N", "N", "B", "B", "B", "B", "B", "N", "N", "N", "N", "N", "B", "B", "B", "B", "B", "N", "N", "N", "N", "N", "B", "B", "B", "B", "B", "N", "N", "N", "N", "N", "B", "B", "B", "B", "B", "N", "N", "N", "N", "N", "B", "B", "B", "B", "B", "B", "N", "N", "B", "B", "N", "B", "N", "N", "B", "N", "N", "B", "B", "N", "B", "N", "N", "B", "B", "B", "B", "B", "N", "B", "N", "N", "B", "N", "N", "N", "B", "B", "N", "B", "N", "N", "N", "B", "B", "B", "B", "B", "N", "B", "B", "N", "N", "N", "N", "Ti", "Ti", "Ti", "Ti", "Ti", "Cu", "Cu", "Cu", "Cu", "Cu", "Cu", "Cu", "Cu", "Cu", "Cu", "Ti", "Ti", "Ti", "Ti", "Ti", "Ti", "Ti", "Ti", "Ti", "Ti", "Cu", "Cu", "Cu", "Cu", "Cu", "Cu", "Cu", "Cu", "Cu", "Cu", "Ti", "Ti", "Ti", "Ti", "Ti", "Cu", "Cu", "Cu", "Cu", "Cu", "Cu", "Cu", "Cu", "Cu", "Cu", "Ti", "Ti", "Ti", "Ti", "Ti", "Ti", "Ti", "Ti", "Ti", "Ti"], "cartesian_positions_angstrom": [[-3.711, 7.545, -13.054], [-3.05, 4.768, -12.993], [-6.608, 7.08, -12.98], [0.552, 2.793, -12.897], [-0.008, 5.472, -12.873], [-1.84, 6.601, -11.822], [-4.989, 5.67, -11.812], [-5.311, 8.908, -11.775], [-1.309, 3.655, -11.557], [-0.65, 1.013, -11.589], [-3.803, 7.599, -10.308], [-3.282, 4.785, -10.198], [-6.451, 6.962, -10.17], [0.956, 2.766, -9.985], [-0.22, 5.508, -9.955], [-2.188, 6.532, -9.76], [-1.258, 3.526, -9.46], [-6.453, 8.15, -8.377], [-3.788, 8.151, -8.351], [-2.444, 7.28, -8.334], [1.163, 4.423, -8.315], [-5.094, 7.352, -8.314], [-0.078, 0.067, -8.283], [-3.765, 4.535, -8.226], [-2.534, 3.66, -8.175], [-1.249, 4.517, -8.19], [-0.067, 3.6, -8.125], [-3.817, 9.058, -7.091], [-5.108, 6.355, -7.079], [-5.127, 9.924, -7.059], [-2.538, 6.353, -7.04], [-6.405, 9.013, -7.047], [-3.815, 5.472, -7.048], [-1.318, 1.758, -7.012], [-2.555, 2.694, -6.984], [-0.042, 2.636, -6.977], [-1.287, 5.465, -6.978], [-3.826, 8.142, -5.775], [-5.101, 7.23, -5.77], [-6.39, 8.106, -5.767], [-0.004, -0.028, -5.753], [-2.548, 7.255, -5.758], [-3.827, 4.541, -5.745], [1.261, 4.475, -5.743], [-2.56, 3.627, -5.716], [-0.019, 3.582, -5.713], [-1.283, 4.519, -5.727], [-3.828, 9.032, -4.487], [1.276, 1.79, -4.481], [-5.106, 6.326, -4.476], [-5.113, 9.923, -4.47], [-3.83, 5.428, -4.474], [-2.552, 6.332, -4.472], [-1.286, 1.791, -4.468], [-2.557, 2.707, -4.459], [-0.008, 2.691, -4.454], [-1.282, 5.423, -4.46], [-3.832, 8.13, -3.194], [-1.278, 4.517, -3.194], [-3.832, 4.517, -3.194], [-6.387, 8.13, -3.194], [1.278, 4.517, -3.194], [-5.11, 7.227, -3.194], [-2.555, 3.613, -3.194], [-2.555, 7.227, -3.194], [-7.665, 7.227, -3.194], [0.0, 3.613, -3.194], [-5.11, 6.323, -1.916], [-2.555, 2.71, -1.916], [-2.555, 6.323, -1.916], [-5.11, 9.936, -1.916], [0.0, 2.71, -1.916], [-3.832, 9.033, -1.916], [-1.278, 5.42, -1.916], [-3.832, 5.42, -1.916], [-6.387, 9.033, -1.916], [-1.278, 1.807, -1.916], [-3.832, 8.13, -0.639], [-1.278, 4.517, -0.639], [-3.832, 4.517, -0.639], [-6.387, 8.13, -0.639], [1.278, 4.517, -0.639], [-5.11, 7.227, -0.639], [-2.555, 3.613, -0.639], [-2.555, 7.227, -0.639], [-7.665, 7.227, -0.639], [0.0, 3.613, -0.639], [-5.11, 6.323, 0.639], [-2.555, 2.71, 0.639], [-2.555, 6.323, 0.639], [-5.11, 9.936, 0.639], [0.0, 2.71, 0.639], [-3.832, 9.033, 0.639], [-1.278, 5.42, 0.639], [-3.832, 5.42, 0.639], [-6.387, 9.033, 0.639], [-1.278, 1.807, 0.639], [-3.832, 8.13, 1.916], [-1.278, 4.517, 1.916], [-3.832, 4.517, 1.916], [-6.387, 8.13, 1.916], [1.278, 4.517, 1.916], [-5.11, 7.227, 1.916], [-2.555, 3.613, 1.916], [-2.555, 7.227, 1.916], [-7.665, 7.227, 1.916], [0.0, 3.613, 1.916], [-5.11, 6.323, 3.194], [-2.555, 2.71, 3.194], [-2.555, 6.323, 3.194], [-5.11, 9.936, 3.194], [0.0, 2.71, 3.194], [-3.832, 9.033, 3.194], [-1.278, 5.42, 3.194], [-3.832, 5.42, 3.194], [-6.387, 9.033, 3.194], [-1.278, 1.807, 3.194], [-0.002, 3.61, 4.466], [1.278, 4.512, 4.466], [-1.276, 4.518, 4.466], [0.001, -0.004, 4.469], [-5.109, 7.223, 4.472], [-6.387, 8.127, 4.471], [-2.552, 7.225, 4.476], [-3.831, 8.126, 4.472], [-3.832, 4.518, 4.472], [-2.554, 3.616, 4.468], [-0.003, 2.7, 5.737], [-2.555, 2.714, 5.74], [-1.284, 1.804, 5.738], [1.271, 1.795, 5.745], [-5.116, 9.921, 5.751], [-1.277, 5.424, 5.745], [-5.113, 6.32, 5.751], [-2.551, 6.33, 5.756], [-3.83, 5.425, 5.756], [-3.832, 9.024, 5.754], [-0.004, 3.611, 6.999], [-0.015, -0.012, 7.008], [-2.553, 3.626, 7.012], [-1.275, 4.52, 7.01], [-5.11, 7.21, 7.031], [-6.395, 8.1, 7.023], [1.272, 4.506, 7.009], [-2.544, 7.238, 7.04], [-3.824, 4.533, 7.037], [-3.837, 8.123, 7.042], [0.004, 2.671, 8.268], [1.252, 1.776, 8.286], [-1.294, 1.819, 8.289], [-2.552, 2.714, 8.287], [-1.267, 5.439, 8.313], [-5.142, 9.889, 8.324], [-5.123, 6.315, 8.318], [-2.535, 6.352, 8.328], [-3.838, 9.015, 8.334], [-3.809, 5.458, 8.342], [0.007, 3.614, 9.464], [-2.508, 3.679, 9.484], [-0.078, 0.078, 9.453], [-1.238, 4.467, 9.499], [-5.15, 7.26, 9.564], [-2.5, 7.331, 9.578], [1.257, 4.534, 9.538], [-6.457, 8.053, 9.589], [-3.78, 4.557, 9.602], [-3.856, 8.119, 9.652], [0.23, 1.761, 11.228], [-3.981, 9.688, 11.256], [-0.245, 4.772, 11.27], [-3.773, 6.706, 11.34], [-3.595, 3.807, 11.515], [1.583, 3.447, 12.712], [-1.468, 2.938, 12.811], [-5.515, 8.029, 12.799], [-2.131, 5.486, 12.925], [-5.134, 4.987, 12.972], [0.229, 1.67, 14.04], [-0.132, 4.684, 14.061], [-4.281, 9.808, 14.117], [-3.824, 6.779, 14.144], [-3.395, 3.748, 14.201], [-5.104, 4.978, 15.663], [-2.049, 5.643, 15.65], [-1.491, 2.811, 15.629], [1.537, 3.519, 15.607], [-5.594, 7.906, 15.624], [-4.328, 9.7, 17.382], [-3.823, 6.788, 17.391], [-3.316, 3.86, 17.391], [-0.231, 4.6, 17.388], [0.264, 1.714, 17.378], [-5.091, 4.99, 18.88], [-2.047, 5.665, 18.882], [-1.525, 2.79, 18.888], [1.535, 3.507, 18.892], [-5.591, 7.898, 18.889], [-4.31, 9.7, 20.165], [-3.805, 6.799, 20.159], [-3.325, 3.867, 20.159], [-0.26, 4.585, 20.161], [0.253, 1.698, 20.164], [1.532, 3.512, 21.615], [-5.598, 7.883, 21.609], [-5.084, 4.99, 21.609], [-2.036, 5.684, 21.609], [-1.545, 2.768, 21.612], [-4.325, 9.69, 23.057], [-3.805, 6.803, 23.052], [-3.304, 3.89, 23.058], [-0.281, 4.552, 23.064], [0.255, 1.707, 23.063], [1.536, 3.51, 24.347], [-5.604, 7.874, 24.329], [-5.087, 5.002, 24.321], [-2.028, 5.708, 24.332], [-1.556, 2.741, 24.345], [-4.323, 9.665, 25.847], [-3.816, 6.808, 25.823], [-3.32, 3.906, 25.825], [-0.277, 4.57, 25.838], [0.273, 1.689, 25.853], [1.546, 3.491, 27.595], [-5.59, 7.838, 27.621], [-5.074, 5.018, 27.598], [-2.048, 5.739, 27.571], [-1.576, 2.748, 27.555]]}}, {"contact_face": "(001)", "contact_strains_percent": [0.4, -5.4], "area_angstrom2": 55.4, "formula": "B89Cu48N90Ti42", "electron_barrier_eV": 3.24, "hole_barrier_eV": 2.54, "interface_energy_J_per_m2": 2.57, "k_mesh": [4, 4, 1], "largest_force_eV_per_angstrom": 0.193, "relaxation_settled": true, "thickest_mixed_layer_angstrom": 0.4, "contact_atoms": 90, "contact_atoms_over_3.6_angstrom_from_the_semiconductors": 68, "structure_from_the_learned_potential": {"lattice_angstrom": [[5.11, 3.613, 0.0], [-5.11, 7.227, 0.0], [-2.422, 3.555, 41.826]], "species": ["Cu", "Cu", "Cu", "Cu", "Cu", "Cu", "Cu", "Cu", "Cu", "Cu", "Cu", "Cu", "Ti", "Ti", "Ti", "Ti", "Ti", "Ti", "N", "N", "N", "N", "N", "B", "B", "B", "N", "B", "B", "B", "B", "B", "N", "N", "N", "N", "B", "N", "N", "B", "B", "B", "N", "N", "N", "B", "N", "B", "B", "N", "B", "B", "N", "B", "B", "B", "B", "N", "N", "N", "N", "B", "N", "N", "B", "N", "N", "N", "N", "N", "N", "B", "B", "B", "B", "B", "B", "N", "N", "N", "N", "N", "N", "B", "B", "B", "B", "B", "B", "N", "N", "N", "N", "N", "N", "B", "B", "B", "B", "B", "B", "N", "N", "N", "N", "N", "N", "B", "B", "B", "B", "B", "B", "N", "N", "N", "N", "N", "N", "B", "B", "B", "B", "B", "B", "N", "N", "N", "N", "N", "N", "B", "B", "B", "B", "B", "B", "N", "N", "B", "B", "N", "N", "B", "B", "N", "N", "B", "B", "N", "N", "N", "N", "B", "N", "B", "B", "N", "B", "B", "B", "B", "B", "N", "B", "B", "B", "N", "N", "N", "N", "N", "B", "N", "B", "N", "B", "B", "N", "B", "N", "N", "B", "B", "N", "B", "B", "B", "B", "N", "B", "N", "N", "N", "N", "N", "Ti", "B", "Ti", "Ti", "Ti", "Ti", "Ti", "Cu", "Cu", "Cu", "Cu", "Cu", "Cu", "Cu", "Cu", "Cu", "Cu", "Cu", "Cu", "Ti", "Ti", "Ti", "Ti", "Ti", "Ti", "Ti", "Ti", "Ti", "Ti", "Ti", "Ti", "Cu", "Cu", "Cu", "Cu", "Cu", "Cu", "Cu", "Cu", "Cu", "Cu", "Cu", "Cu", "Ti", "Ti", "Ti", "Ti", "Ti", "Ti", "Cu", "Cu", "Cu", "Cu", "Cu", "Cu", "Cu", "Cu", "Cu", "Cu", "Cu", "Cu", "Ti", "Ti", "Ti", "Ti", "Ti", "Ti", "Ti", "Ti", "Ti", "Ti", "Ti", "Ti"], "cartesian_positions_angstrom": [[0.034, 10.517, -12.988], [0.984, 3.761, -12.814], [1.711, 8.13, -12.828], [-2.601, 8.739, -12.73], [-1.077, 6.514, -12.696], [3.297, 5.764, -12.716], [-1.148, 4.305, -11.628], [1.05, 5.946, -11.618], [0.336, 1.598, -11.491], [-0.415, 8.647, -11.478], [3.345, 3.622, -11.426], [-3.31, 6.602, -11.347], [1.106, 3.904, -10.188], [1.55, 7.874, -10.16], [-1.039, 6.276, -10.004], [-2.612, 8.729, -9.994], [-1.407, 2.436, -9.933], [-0.054, 10.588, -9.048], [3.75, 4.626, -8.362], [-3.722, 8.159, -8.324], [-1.274, 8.075, -8.318], [-1.284, 4.549, -8.301], [1.257, 4.452, -8.287], [2.561, 3.663, -8.283], [0.049, 7.299, -8.248], [-0.042, 3.662, -8.234], [1.284, 8.16, -8.231], [-2.546, 3.708, -8.2], [-2.534, 7.311, -8.121], [1.282, 1.812, -7.04], [1.288, 5.419, -7.045], [-1.281, 1.808, -7.038], [-0.01, 2.693, -7.023], [2.574, 2.708, -7.036], [0.013, 6.304, -7.026], [-0.004, 9.888, -7.01], [-1.27, 5.419, -7.011], [2.553, 6.331, -7.016], [-2.55, 6.301, -6.996], [-1.263, 9.038, -6.985], [-3.845, 5.427, -6.983], [-0.007, -0.004, -5.771], [1.274, 0.895, -5.757], [3.831, 4.518, -5.763], [1.281, 4.514, -5.758], [2.562, 3.616, -5.742], [-1.269, 4.517, -5.749], [0.008, 3.609, -5.731], [0.007, 7.222, -5.73], [-1.281, 8.112, -5.738], [-2.549, 3.614, -5.724], [-2.559, 7.23, -5.71], [1.284, 8.12, -5.724], [1.278, 5.416, -4.47], [-1.28, 1.805, -4.473], [1.278, 1.806, -4.476], [-1.274, 5.417, -4.464], [-0.0, 6.317, -4.47], [0.005, 9.94, -4.472], [-0.001, 2.703, -4.47], [2.56, 2.705, -4.474], [-1.266, 9.037, -4.466], [2.552, 6.322, -4.468], [-2.552, 6.32, -4.461], [-3.831, 5.422, -4.461], [1.278, 8.13, -3.194], [1.278, 0.903, -3.194], [3.832, 4.517, -3.194], [-1.278, 4.517, -3.194], [-1.278, 8.13, -3.194], [1.278, 4.517, -3.194], [-2.555, 7.227, -3.194], [2.555, 3.613, -3.194], [0.0, 3.613, -3.194], [0.0, 7.227, -3.194], [-5.11, 7.227, -3.194], [-2.555, 3.613, -3.194], [-2.555, 6.323, -1.916], [2.555, 2.71, -1.916], [0.0, 2.71, -1.916], [0.0, 6.323, -1.916], [0.0, 9.936, -1.916], [2.555, 6.323, -1.916], [-1.278, 9.033, -1.916], [-1.278, 1.807, -1.916], [1.278, 5.42, -1.916], [-3.832, 5.42, -1.916], [1.278, 1.807, -1.916], [-1.278, 5.42, -1.916], [-1.278, 8.13, -0.639], [3.832, 4.517, -0.639], [1.278, 4.517, -0.639], [1.278, 8.13, -0.639], [1.278, 0.903, -0.639], [-1.278, 4.517, -0.639], [-5.11, 7.227, -0.639], [0.0, 3.613, -0.639], [-2.555, 3.613, -0.639], [-2.555, 7.227, -0.639], [2.555, 3.613, -0.639], [0.0, 7.227, -0.639], [0.0, 9.936, 0.639], [0.0, 2.71, 0.639], [2.555, 6.323, 0.639], [-2.555, 6.323, 0.639], [2.555, 2.71, 0.639], [0.0, 6.323, 0.639], [1.278, 1.807, 0.639], [1.278, 5.42, 0.639], [-1.278, 5.42, 0.639], [-1.278, 9.033, 0.639], [-1.278, 1.807, 0.639], [-3.832, 5.42, 0.639], [1.278, 0.903, 1.916], [1.278, 4.517, 1.916], [-1.278, 4.517, 1.916], [-1.278, 8.13, 1.916], [3.832, 4.517, 1.916], [1.278, 8.13, 1.916], [2.555, 3.613, 1.916], [-2.555, 3.613, 1.916], [0.0, 7.227, 1.916], [-5.11, 7.227, 1.916], [0.0, 3.613, 1.916], [-2.555, 7.227, 1.916], [2.555, 2.71, 3.194], [2.555, 6.323, 3.194], [0.0, 6.323, 3.194], [0.0, 9.936, 3.194], [0.0, 2.71, 3.194], [-2.555, 6.323, 3.194], [-1.278, 1.807, 3.194], [-1.278, 5.42, 3.194], [-3.832, 5.42, 3.194], [1.278, 1.807, 3.194], [1.278, 5.42, 3.194], [-1.278, 9.033, 3.194], [1.274, 8.129, 4.47], [1.273, 4.516, 4.468], [-2.551, 7.231, 4.465], [2.552, 3.616, 4.466], [3.827, 4.518, 4.467], [-1.278, 4.517, 4.472], [-0.002, 3.613, 4.47], [-0.002, 0.003, 4.466], [-1.275, 8.134, 4.473], [1.277, 0.902, 4.47], [-0.001, 7.227, 4.465], [-2.555, 3.617, 4.472], [-2.555, 6.326, 5.741], [2.55, 2.712, 5.745], [0.0, 6.323, 5.742], [2.545, 6.33, 5.748], [-3.829, 5.42, 5.739], [0.004, 9.938, 5.742], [1.279, 5.42, 5.737], [-1.288, 1.814, 5.737], [-0.005, 2.711, 5.752], [-1.277, 5.423, 5.737], [-1.277, 9.042, 5.74], [1.274, 1.812, 5.738], [0.005, 7.223, 7.002], [-2.552, 7.226, 7.002], [3.836, 4.519, 7.008], [-0.003, 0.007, 6.999], [-0.009, 3.614, 7.011], [2.559, 3.615, 7.008], [1.272, 8.124, 7.019], [1.267, 4.499, 7.018], [-1.274, 8.128, 7.019], [1.28, 0.911, 7.022], [-1.286, 4.512, 7.03], [2.545, 7.211, 7.055], [-2.565, 6.294, 8.266], [1.292, 5.42, 8.266], [-0.007, 9.939, 8.278], [-1.296, 1.83, 8.28], [-1.281, 5.426, 8.283], [0.007, 6.302, 8.285], [-3.846, 5.41, 8.291], [2.539, 6.281, 8.302], [2.572, 2.704, 8.306], [1.298, 1.803, 8.31], [-1.274, 9.034, 8.313], [-0.0, 2.708, 8.324], [-2.56, 7.224, 9.488], [0.025, 0.06, 9.494], [0.012, 3.72, 9.49], [0.002, 7.265, 9.501], [3.856, 4.534, 9.51], [2.612, 3.683, 9.539], [-1.297, 8.046, 9.549], [1.157, 8.212, 9.585], [1.303, 0.894, 9.593], [1.295, 4.478, 9.61], [-1.214, 4.619, 9.644], [2.421, 6.943, 10.373], [-1.838, 5.478, 10.746], [-4.019, 5.908, 11.25], [1.612, 2.53, 11.279], [0.21, 5.099, 11.374], [4.103, 4.217, 11.436], [-1.343, 7.471, 11.489], [-0.598, 2.922, 12.67], [0.866, 7.21, 12.774], [-2.085, 5.13, 12.794], [2.27, 5.011, 12.826], [-3.602, 7.83, 12.889], [-1.318, 9.49, 12.915], [1.64, 2.831, 13.962], [0.077, 5.061, 14.062], [0.912, 9.329, 14.068], [4.401, 4.445, 14.118], [-1.475, 7.308, 14.114], [2.716, 6.858, 14.305], [-1.213, 9.56, 15.576], [0.54, 7.16, 15.617], [2.233, 4.742, 15.621], [-3.683, 7.806, 15.58], [-2.044, 5.354, 15.618], [-0.293, 2.958, 15.625], [1.813, 2.651, 17.38], [-1.595, 7.468, 17.357], [0.106, 5.061, 17.377], [4.379, 4.447, 17.351], [0.945, 9.288, 17.345], [2.665, 6.862, 17.364], [-1.169, 9.576, 18.852], [0.539, 7.179, 18.843], [2.248, 4.762, 18.85], [-3.719, 7.768, 18.852], [-2.035, 5.364, 18.842], [-0.322, 2.946, 18.848], [1.809, 2.655, 20.132], [-1.591, 7.467, 20.129], [0.106, 5.063, 20.125], [4.371, 4.456, 20.132], [0.957, 9.279, 20.131], [2.662, 6.871, 20.132], [-0.32, 2.956, 21.566], [-3.722, 7.772, 21.566], [-2.023, 5.365, 21.565], [2.236, 4.763, 21.566], [-1.172, 9.578, 21.566], [0.533, 7.17, 21.565], [1.808, 2.655, 22.994], [-1.59, 7.468, 22.997], [0.106, 5.064, 23.0], [4.372, 4.456, 22.996], [0.955, 9.281, 22.995], [2.664, 6.871, 22.993], [-0.321, 2.947, 24.28], [-3.717, 7.769, 24.277], [-2.035, 5.367, 24.282], [2.248, 4.762, 24.277], [-1.173, 9.575, 24.275], [0.54, 7.181, 24.281], [1.811, 2.651, 25.75], [-1.59, 7.468, 25.771], [0.106, 5.067, 25.744], [4.377, 4.447, 25.775], [0.944, 9.287, 25.778], [2.666, 6.866, 25.758], [-0.304, 2.969, 27.491], [-3.692, 7.795, 27.543], [-2.043, 5.362, 27.509], [2.229, 4.748, 27.502], [-1.219, 9.561, 27.551], [0.555, 7.167, 27.513]]}, "structure_relaxed_in_r2scan": {"lattice_angstrom": [[5.11, 3.613, 0.0], [-5.11, 7.227, 0.0], [-2.409, 3.497, 41.748]], "species": ["Cu", "Cu", "Cu", "Cu", "Cu", "Cu", "Cu", "Cu", "Cu", "Cu", "Cu", "Cu", "Ti", "Ti", "Ti", "Ti", "Ti", "Ti", "N", "N", "N", "N", "N", "B", "B", "B", "N", "B", "B", "B", "B", "B", "N", "N", "N", "N", "B", "N", "N", "B", "B", "B", "N", "N", "N", "B", "N", "B", "B", "N", "B", "B", "N", "B", "B", "B", "B", "N", "N", "N", "N", "B", "N", "N", "B", "N", "N", "N", "N", "N", "N", "B", "B", "B", "B", "B", "B", "N", "N", "N", "N", "N", "N", "B", "B", "B", "B", "B", "B", "N", "N", "N", "N", "N", "N", "B", "B", "B", "B", "B", "B", "N", "N", "N", "N", "N", "N", "B", "B", "B", "B", "B", "B", "N", "N", "N", "N", "N", "N", "B", "B", "B", "B", "B", "B", "N", "N", "N", "N", "N", "N", "B", "B", "B", "B", "B", "B", "N", "N", "B", "B", "N", "N", "B", "B", "N", "N", "B", "B", "N", "N", "N", "N", "B", "N", "B", "B", "N", "B", "B", "B", "B", "B", "N", "B", "B", "B", "N", "N", "N", "N", "N", "B", "N", "B", "N", "B", "B", "N", "B", "N", "N", "B", "B", "N", "B", "B", "B", "B", "N", "B", "N", "N", "N", "N", "N", "Ti", "B", "Ti", "Ti", "Ti", "Ti", "Ti", "Cu", "Cu", "Cu", "Cu", "Cu", "Cu", "Cu", "Cu", "Cu", "Cu", "Cu", "Cu", "Ti", "Ti", "Ti", "Ti", "Ti", "Ti", "Ti", "Ti", "Ti", "Ti", "Ti", "Ti", "Cu", "Cu", "Cu", "Cu", "Cu", "Cu", "Cu", "Cu", "Cu", "Cu", "Cu", "Cu", "Ti", "Ti", "Ti", "Ti", "Ti", "Ti", "Cu", "Cu", "Cu", "Cu", "Cu", "Cu", "Cu", "Cu", "Cu", "Cu", "Cu", "Cu", "Ti", "Ti", "Ti", "Ti", "Ti", "Ti", "Ti", "Ti", "Ti", "Ti", "Ti", "Ti"], "cartesian_positions_angstrom": [[0.027, 10.504, -12.929], [0.994, 3.817, -12.785], [1.735, 8.176, -12.801], [-2.6, 8.779, -12.718], [-1.095, 6.473, -12.665], [3.273, 5.755, -12.661], [-1.124, 4.261, -11.604], [1.032, 6.037, -11.596], [0.343, 1.631, -11.491], [-0.42, 8.579, -11.478], [3.361, 3.594, -11.366], [-3.293, 6.651, -11.332], [1.101, 3.957, -10.225], [1.615, 7.968, -10.178], [-1.038, 6.212, -9.946], [-2.606, 8.724, -10.009], [-1.408, 2.402, -9.904], [-0.026, 10.597, -9.043], [3.75, 4.642, -8.343], [-3.714, 8.162, -8.318], [-1.28, 8.042, -8.339], [-1.296, 4.553, -8.302], [1.253, 4.476, -8.312], [2.581, 3.673, -8.312], [0.033, 7.302, -8.236], [-0.041, 3.674, -8.247], [1.262, 8.156, -8.241], [-2.557, 3.718, -8.192], [-2.547, 7.316, -8.107], [1.28, 1.824, -7.067], [1.279, 5.423, -7.061], [-1.271, 1.815, -7.048], [-0.007, 2.708, -7.038], [2.573, 2.716, -7.042], [0.007, 6.317, -7.028], [-0.012, 9.895, -7.017], [-1.274, 5.429, -7.009], [2.547, 6.335, -7.024], [-2.558, 6.306, -7.0], [-1.272, 9.053, -7.0], [-3.855, 5.441, -6.99], [-0.009, 0.005, -5.782], [1.274, 0.908, -5.763], [3.832, 4.522, -5.759], [1.281, 4.516, -5.761], [2.562, 3.62, -5.757], [-1.273, 4.515, -5.742], [0.007, 3.611, -5.748], [0.003, 7.226, -5.735], [-1.282, 8.124, -5.742], [-2.558, 3.618, -5.732], [-2.563, 7.239, -5.72], [1.276, 8.127, -5.725], [1.28, 5.415, -4.476], [-1.278, 1.805, -4.476], [1.276, 1.808, -4.477], [-1.276, 5.418, -4.466], [0.001, 6.32, -4.468], [-0.001, 9.941, -4.473], [0.0, 2.708, -4.471], [2.556, 2.712, -4.475], [-1.276, 9.04, -4.466], [2.553, 6.322, -4.469], [-2.557, 6.323, -4.465], [-3.838, 5.422, -4.462], [1.278, 8.13, -3.194], [1.278, 0.903, -3.194], [3.832, 4.517, -3.194], [-1.278, 4.517, -3.194], [-1.278, 8.13, -3.194], [1.278, 4.517, -3.194], [-2.555, 7.227, -3.194], [2.555, 3.613, -3.194], [0.0, 3.613, -3.194], [0.0, 7.227, -3.194], [-5.11, 7.227, -3.194], [-2.555, 3.613, -3.194], [-2.555, 6.323, -1.916], [2.555, 2.71, -1.916], [0.0, 2.71, -1.916], [0.0, 6.323, -1.916], [0.0, 9.936, -1.916], [2.555, 6.323, -1.916], [-1.278, 9.033, -1.916], [-1.278, 1.807, -1.916], [1.278, 5.42, -1.916], [-3.832, 5.42, -1.916], [1.278, 1.807, -1.916], [-1.278, 5.42, -1.916], [-1.278, 8.13, -0.639], [3.832, 4.517, -0.639], [1.278, 4.517, -0.639], [1.278, 8.13, -0.639], [1.278, 0.903, -0.639], [-1.278, 4.517, -0.639], [-5.11, 7.227, -0.639], [0.0, 3.613, -0.639], [-2.555, 3.613, -0.639], [-2.555, 7.227, -0.639], [2.555, 3.613, -0.639], [0.0, 7.227, -0.639], [0.0, 9.936, 0.639], [0.0, 2.71, 0.639], [2.555, 6.323, 0.639], [-2.555, 6.323, 0.639], [2.555, 2.71, 0.639], [0.0, 6.323, 0.639], [1.278, 1.807, 0.639], [1.278, 5.42, 0.639], [-1.278, 5.42, 0.639], [-1.278, 9.033, 0.639], [-1.278, 1.807, 0.639], [-3.832, 5.42, 0.639], [1.278, 0.903, 1.916], [1.278, 4.517, 1.916], [-1.278, 4.517, 1.916], [-1.278, 8.13, 1.916], [3.832, 4.517, 1.916], [1.278, 8.13, 1.916], [2.555, 3.613, 1.916], [-2.555, 3.613, 1.916], [0.0, 7.227, 1.916], [-5.11, 7.227, 1.916], [0.0, 3.613, 1.916], [-2.555, 7.227, 1.916], [2.555, 2.71, 3.194], [2.555, 6.323, 3.194], [0.0, 6.323, 3.194], [0.0, 9.936, 3.194], [0.0, 2.71, 3.194], [-2.555, 6.323, 3.194], [-1.278, 1.807, 3.194], [-1.278, 5.42, 3.194], [-3.832, 5.42, 3.194], [1.278, 1.807, 3.194], [1.278, 5.42, 3.194], [-1.278, 9.033, 3.194], [1.28, 8.128, 4.469], [1.278, 4.517, 4.468], [-2.555, 7.228, 4.466], [2.556, 3.614, 4.468], [3.834, 4.516, 4.466], [-1.279, 4.516, 4.471], [-0.0, 3.617, 4.466], [0.001, -0.002, 4.469], [-1.277, 8.13, 4.472], [1.277, 0.903, 4.466], [0.001, 7.227, 4.471], [-2.555, 3.611, 4.472], [-2.556, 6.325, 5.739], [2.557, 2.71, 5.745], [-0.001, 6.319, 5.748], [2.555, 6.323, 5.747], [-3.833, 5.419, 5.746], [0.001, 9.936, 5.746], [1.281, 5.421, 5.741], [-1.278, 1.807, 5.742], [0.0, 2.711, 5.741], [-1.282, 5.42, 5.746], [-1.276, 9.034, 5.752], [1.279, 1.806, 5.741], [-0.001, 7.231, 7.022], [-2.555, 7.23, 7.014], [3.84, 4.521, 7.01], [-0.003, 0.005, 7.019], [-0.002, 3.621, 7.004], [2.568, 3.616, 7.016], [1.274, 8.124, 7.019], [1.274, 4.505, 7.015], [-1.277, 8.131, 7.034], [1.278, 0.911, 7.013], [-1.278, 4.511, 7.031], [2.546, 7.219, 7.054], [-2.561, 6.306, 8.279], [1.288, 5.427, 8.267], [-0.004, 9.942, 8.301], [-1.29, 1.828, 8.291], [-1.283, 5.434, 8.284], [0.005, 6.305, 8.3], [-3.837, 5.413, 8.302], [2.543, 6.276, 8.286], [2.573, 2.712, 8.309], [1.293, 1.82, 8.3], [-1.274, 9.037, 8.345], [-0.01, 2.727, 8.316], [-2.566, 7.224, 9.514], [0.046, 0.056, 9.522], [0.004, 3.721, 9.464], [0.004, 7.285, 9.53], [3.837, 4.543, 9.531], [2.609, 3.693, 9.535], [-1.307, 8.068, 9.592], [1.164, 8.208, 9.572], [1.298, 0.933, 9.551], [1.288, 4.47, 9.614], [-1.226, 4.597, 9.636], [2.441, 6.873, 10.336], [-1.841, 5.472, 10.709], [-4.126, 5.742, 11.288], [1.693, 2.369, 11.183], [0.224, 5.069, 11.398], [4.182, 4.251, 11.454], [-1.414, 7.416, 11.556], [-0.525, 2.907, 12.633], [0.836, 7.112, 12.789], [-2.087, 5.067, 12.746], [2.267, 4.933, 12.84], [-3.606, 7.738, 12.882], [-1.3, 9.496, 12.901], [1.667, 2.748, 13.942], [0.065, 5.007, 14.068], [0.924, 9.255, 14.05], [4.411, 4.429, 14.11], [-1.479, 7.3, 14.119], [2.755, 6.816, 14.256], [-1.185, 9.533, 15.579], [0.566, 7.113, 15.597], [2.243, 4.69, 15.608], [-3.692, 7.752, 15.584], [-2.034, 5.319, 15.604], [-0.274, 2.919, 15.608], [1.829, 2.613, 17.373], [-1.579, 7.426, 17.344], [0.115, 5.019, 17.343], [4.389, 4.412, 17.338], [0.957, 9.242, 17.336], [2.685, 6.822, 17.34], [-1.154, 9.537, 18.842], [0.556, 7.129, 18.827], [2.252, 4.726, 18.833], [-3.71, 7.726, 18.837], [-2.019, 5.323, 18.826], [-0.308, 2.911, 18.835], [1.823, 2.614, 20.11], [-1.579, 7.43, 20.099], [0.116, 5.022, 20.1], [4.379, 4.421, 20.104], [0.972, 9.234, 20.106], [2.678, 6.832, 20.108], [-0.309, 2.919, 21.534], [-3.71, 7.73, 21.532], [-2.009, 5.326, 21.536], [2.247, 4.724, 21.536], [-1.156, 9.541, 21.537], [0.545, 7.128, 21.531], [1.818, 2.611, 22.96], [-1.58, 7.436, 22.967], [0.118, 5.025, 22.969], [4.384, 4.426, 22.965], [0.966, 9.237, 22.96], [2.674, 6.832, 22.96], [-0.313, 2.919, 24.236], [-3.708, 7.725, 24.232], [-2.022, 5.327, 24.237], [2.256, 4.721, 24.233], [-1.161, 9.546, 24.232], [0.551, 7.138, 24.234], [1.819, 2.613, 25.699], [-1.574, 7.431, 25.726], [0.114, 5.034, 25.717], [4.39, 4.422, 25.735], [0.956, 9.246, 25.73], [2.673, 6.827, 25.717], [-0.292, 2.946, 27.443], [-3.685, 7.745, 27.485], [-2.037, 5.324, 27.469], [2.234, 4.693, 27.456], [-1.185, 9.541, 27.488], [0.571, 7.129, 27.474]]}}], "notes_on_the_results": {"notes": ["in cell 1 one or more of the contact's atoms have at least four N neighbours, as in their nitride, which the mixed layer's thickness can miss; the barrier is that of this reacted interface", "the relaxation of cell 1 stopped before it had settled, so those values aren't a fully relaxed interface's", "the search could add or remove atoms at the chemical potentials given, as if from a reservoir, and the interface energy includes what that gained; had the two crystals been their only source, with pure elements left over, the same cells would give 2.75 J/m², or less if those elements reacted in turn"]}, "run_times": ["structure search with the learned potential PET-MAD, 3 runs (227 to 269 atoms): 1,176 to 1,352 s each on 16 vCPUs (AMD EPYC).", "r²SCAN relaxation in our DFT code, 3 runs (227 to 269 atoms): 812 to 2,062 s each on 16 vCPUs (AMD EPYC).", "r²SCAN single point in our DFT code (266 atoms): 2,369 s on 16 vCPUs (AMD EPYC).", "r²SCAN single point in our DFT code, 2 runs (227 to 269 atoms): 355 to 455 s each on 16 vCPUs (AMD EPYC)."]}